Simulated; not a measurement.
{"formula": "Cu3Au2Zn8", "space_group": "Cmmm", "property": "plasma frequency and Fermi velocity", "method": {"name": "r²SCAN", "program": "The DFT code and BoltzTraP2 26.3.1", "known_error": "In our tests on 28 metals, its plasma frequencies missed the measured ones by 13% in the median and were mostly too high, most of all in the magnets Fe and FeSn, at 1.7 and 2.6 times the measured."}, "notes": ["BoltzTraP2 interpolated the bands from 3263 irreducible k-points. The sums over the Fermi surface are at 300 K, without spin–orbit coupling. The plasma frequency is Drude's, unscreened. All electrons are taken to have one mean free path λ, which isn't calculated. Correlations that make electrons heavier are left out."], "values": {"plasma_frequency_eV": 6.82, "rms_fermi_velocity_1e5_m_per_s": 10.0, "resistivity_times_mean_free_path_1e-16_ohm_m2": 11.2, "lowest_plasma_frequency_eV": 6.56, "highest_plasma_frequency_eV": 6.98, "resistivity_times_mean_free_path_along_best_axis_1e-16_ohm_m2": 10.5, "resistivity_times_mean_free_path_along_worst_axis_1e-16_ohm_m2": 11.6}, "structure": {"cell": {"a": 7.948, "b": 13.612, "c": 3.739}, "sites": [["Cu", "2a", 0, 0, 0], ["Cu", "4h", 0.2296, 0, 0.5], ["Au", "4i", 0, 0.2602, 0], ["Zn", "4j", 0, 0.1283, 0.5], ["Zn", "4j", 0, 0.4016, 0.5], ["Zn", "8p", 0.2514, 0.3776, 0]], "relaxed_in": "r²SCAN", "starting_structure": "a calculated one from the Alexandria database"}, "ground_state": {"method": "r²SCAN", "program": "dft", "energy_above_hull_meV_per_atom": 80, "magnetic_order": "none"}, "notes_on_the_results": {"notes": ["The plasma frequency is 6.98 eV along b, 6.92 along c and 6.56 along a, with a root mean square of 6.82. On their own k-mesh, these sums have 0.28 states per eV and atom at the Fermi level.", "The resistivity times λ is 10.5 × 10⁻¹⁶ Ω m² along c, 11.5 along b and 11.6 along a, with a harmonic mean of 11.2."]}, "run_times": {"this_property": ["r²SCAN single point with band energies, 12 runs (13 atoms, 210 k-points): from 9 s (bands at 78 k-points) to 77 s (bands at 1,088 k-points) on 16 vCPUs, summing to 7.6 min.", "BoltzTraP2, band interpolation and Boltzmann transport, 4 runs (13 atoms, 7 bands): from 11 s (78 irreducible k-points) to 19 s (1,218 irreducible k-points) on 4 vCPUs (AMD EPYC), summing to 58 s.", "BoltzTraP2, band interpolation and Boltzmann transport (13 atoms, 7 bands, 3,263 irreducible k-points): 38 s on 32 vCPUs (AMD EPYC).", "Together these used 2.4 vCPU-hours."]}}